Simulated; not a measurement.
{"formula": "YAgAl", "space_group": "Imm2", "property": "relaxed structure and formation energy", "method": {"name": "r²SCAN", "program": "dft", "known_error": "On alloys and other crystals with few anions or none in our tests, it missed measured formation enthalpies by 0.05 eV per atom and volumes by 1.5% on average. Its competing phases and elements may have used any of our builds. Put on one zero, their energies agreed within 0.13 meV per atom in nine of ten, but about one magnetic run in fifty ended in another state."}, "notes": ["A learned potential took the relaxation's first steps, and DFT finished it. No distortion of lower symmetry was looked for, except any that an order of spins or orbitals brings, so the crystal may be unstable against one.", "The hull is built from a list of measured and predicted phases of these elements, in the same method. Most of those were relaxed by a learned potential and then loosely by DFT, which in a few left the potential's cell as it was.", "In our tests the cohesive energies of 22 transition metals missed by 0.4 eV per atom on average, and a compound carries its elements' errors in proportion.", "The states at the Fermi level are averaged over about 0.1 eV.", "A label such as Y1 counts that element's sites, in the structure's order.", "The formation energy is relative to hcp Y (ferromagnetic in r²SCAN, unlike the real metal; the moments lower that metal by about 40 meV per Y atom), fcc Ag and fcc Al."], "caution": "Some of these results are doubtful; see the notes after them.", "structure": {"cell": {"a": 4.585, "b": 7.138, "c": 7.887}, "sites": [["Y", "2a", 0, 0, 0], ["Y", "2b", 0, 0.5, 0.0616], ["Ag", "4d", 0, 0.2181, 0.3651], ["Al", "4d", 0, 0.3015, 0.6968]], "relaxed_in": "r²SCAN", "before_relaxation": {"source": "a guess, made by putting other elements into another crystal's structure, and relaxing or resizing it with learned potentials", "space_group": "Imm2", "cell": {"a": 4.572, "b": 7.201, "c": 7.831}, "sites": [["Y", "2a", 0, 0, 0], ["Y", "2b", 0, 0.5, 0.0731], ["Ag", "4d", 0, 0.2115, 0.3711], ["Al", "4d", 0, 0.3018, 0.7019]]}}, "values": {"formation_energy_eV_per_atom": -0.47, "energy_above_hull_meV_per_atom": 0, "cohesive_energy_eV_per_atom": 4.0, "band_gap_eV": 0.0, "states_at_fermi_level_per_eV_per_atom": 0.46, "unenhanced_sommerfeld_coefficient_mJ_per_K2_per_mol_of_atoms": 1.09, "density_g_per_cm3": 5.76, "volume_Å3_per_atom": 21.51, "magnetic_order": "none", "dimensions_of_bonding": 3, "is_polar": true, "nearest_neighbours_Å": {"Ag–Al": 2.65, "Y–Al": 3.11, "Y–Ag": 3.13}, "neighbours": {"Y1": "6 Al (4 at 3.11 and 2 at 3.22 Å), 6 Ag (4 at 3.23 and 2 at 3.27 Å) and 2 Y at 3.60 Å", "Y2": "6 Ag (2 at 3.13 and 4 at 3.18 Å), 6 Al (2 at 3.21 and 4 at 3.32 Å) and 2 Y at 3.60 Å", "Ag": "3 Al (2 at 2.65 and 1 at 2.68 Å), 1 Ag at 3.11 Å and 6 Y at 3.13 to 3.27 Å", "Al": "3 Ag (2 at 2.65 and 1 at 2.68 Å), 1 Al at 2.83 Å and 6 Y at 3.11 to 3.32 Å"}, "lowest_mixture_of_other_formulas": [{"formula": "YAg2", "space_group": "I4/mmm", "share_of_atoms": 0.5, "formation_energy_eV_per_atom": -0.315, "structure_is_from": "the Materials Project"}, {"formula": "YAl2", "space_group": "Fd-3m", "share_of_atoms": 0.5, "formation_energy_eV_per_atom": -0.581, "structure_is_from": "the Materials Project"}], "energy_above_that_mixture_meV_per_atom": -22}, "notes_on_the_results": {"notes": ["Learned potentials relaxed some other structures of this formula and put them higher, and DFT didn't calculate them, so one may still be lower. The nearest are in space groups Pnma and P-62m, and are estimated to lie about 15 and 20 meV per atom higher.", "The relaxed crystal is itself among the listed phases, one built by analogy with a form of CeAgGa.", "No lower state came from starting with parallel or opposed spins."]}, "run_times": {"relaxation_and_ground_state": ["The learned potential PET-MAD, first guess at the structure, which DFT may not use (6 atoms): 15 s on 4 vCPUs (AMD EPYC).", "r²SCAN single point, 10 runs: from 9 s (6 atoms, 288 k-points, light settings) to 55 s (12 atoms, 144 k-points, spin-polarised, light settings) on 4 vCPUs (Intel Xeon), summing to 4.6 min.", "r²SCAN single point, 2 runs (12 atoms, 144 k-points, spin-polarised, light settings): 21 to 23 s each on 16 vCPUs (Intel Xeon).", "r²SCAN relaxation (6 atoms, 288 k-points, 5 steps): 33 s on 4 vCPUs (Intel Xeon).", "r²SCAN single point with band energies (6 atoms, 360 k-points, bands at 348 k-points): 12 s on 16 vCPUs (Intel Xeon).", "Together these used 36 vCPU-minutes."]}}